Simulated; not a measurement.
{"formula": "CaB2O4", "space_group": "P6_3", "property": "Bader charges", "method": {"name": "r²SCAN, with Bader's analysis of the density", "program": "our DFT code", "known_error": "In our tests on over 100 crystals, our DFT code's and VASP's mean charges of an element differed by 0.01 e in the median, and by about 0.3 e at most, in perchlorates, where our DFT code's match a calculation with all the electrons."}, "notes": ["A Bader charge is not an oxidation state: in a salt it's usually smaller, and in an alloy it also counts how the atoms share the space.", "Our own script averages the atoms' charges, and gives any maximum of the density on a bond between two like atoms of a non-metal or metalloid to those atoms.", "The remaining notes are on the crystal's structure and ground state.", "The gap in r²SCAN is typically 20 to 30% too narrow, by our tests."], "caution": "The crystal's structure or ground state is in some doubt; see the notes after the results.", "values": {"mean_charges_e": {"Ca": 1.63, "B": 2.44, "O": -1.63}, "mean_basin_volumes_Å3": {"Ca": 11.5, "B": 1.2, "O": 12.2}}, "structure": {"cell": {"a": 8.894, "c": 7.308}, "sites": [["Ca", "2a", 0, 0, 0], ["Ca", "6c", 0.0339, 0.5168, 0.4649], ["B", "2b", "1/3", "2/3", 0.1812], ["B", "2b", "1/3", "2/3", 0.7958], ["B", "6c", 0.1565, 0.8297, 0.7818], ["B", "6c", 0.1573, 0.8311, 0.1653], ["O", "2b", "1/3", "2/3", 0.9896], ["O", "6c", 0.0079, 0.8185, 0.2625], ["O", "6c", 0.0109, 0.7075, 0.6643], ["O", "6c", 0.0992, 0.7769, 0.9734], ["O", "6c", 0.1858, 0.4972, 0.7288], ["O", "6c", 0.2093, 0.716, 0.2562]], "relaxed_in": "r²SCAN", "starting_structure": "a calculated one from the Open Quantum Materials Database"}, "ground_state": {"method": "r²SCAN", "program": "our DFT code", "energy_above_hull_meV_per_atom": 29, "magnetic_order": "none"}, "notes_on_the_results": {"notes": ["The remaining notes are on the crystal's structure and ground state.", "The crystal lies 29 meV per atom above another structure of this formula, a measured one (COD 9009534) in space group Pccn."]}, "run_times": {"this_property": ["Our DFT code, r²SCAN single point with Bader charges (56 atoms, 5×5×5 k-mesh): 55 s on 16 vCPUs (Intel Xeon)."]}}